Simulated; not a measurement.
{"formula": "SrLa2MgIr", "space_group": "P4/mmm", "property": "orbital make-up of the electronic states", "method": {"name": "r²SCAN, with Löwdin's projections of the states", "program": "our DFT code", "known_error": "In our tests on 61 crystals, our DFT code and VASP agreed within 0.05 eV on a centre and 1 point on a share nine times in ten, but another choice of orbitals often changes a share by 10 to 60% of itself, and typically moves a centre by 0.1 eV, or by 0.3 for an early metal's d and 0.7 for a metal's p."}, "notes": ["Our DFT code projects the states on free atoms' orbitals, made orthogonal by Löwdin's method, and our own script averages over energy, so counts and shares are approximate.", "A shell's centre is the mean energy of the middle 80% of its filled states, over all its element's atoms, and its marks are the means around their 10% and 90% points. Its count includes its share of the bonds, so a formally empty shell has one too.", "Energies are from the Fermi level, and states are counted down to −12 eV, or −17 for La 5d. A shell may have gaps between its marks, so its centre is a mean and needn't be a level. Weight in a distant band can pull a mark far out, and the centre too.", "Densities of states are of both spins, and are converged to about 5%, except beside narrow peaks and in dips. Those at the Fermi level are averaged over about 0.1 eV, so beside a steep edge they take in its tail.", "The rest of the states lies in shells that aren't named, such as most elements' outer s, or in no orbital, as between the atoms. Most metals' empty p shells aren't projected on, so their neighbours' counts and shares take in part of that weight.", "The empty d shell of Sr is projected on for the shares, and not for the counts.", "The d shells of Sr and La are wide enough to take in part of the neighbours' states, so their weight in the filled states and at the Fermi level can be too high.", "The f shell of La is empty in the free atom, so its count is mixed in from other states, and its weight in the filled states and at the Fermi level depends much on the projection.", "These states are calculated without spin–orbit coupling, which would split Ir 5d."], "values": {"filled_shells": {"La 5d": {"electrons_per_atom": 2.4, "centre_eV": -1.85, "lower_mark_eV": -3.6, "upper_mark_eV": -0.3}, "La 4f": {"electrons_per_atom": 0.2, "centre_eV": -1.95, "lower_mark_eV": -3.2, "upper_mark_eV": -0.3}, "Ir 5d": {"electrons_per_atom": 8.1, "centre_eV": -2.94, "lower_mark_eV": -3.5, "upper_mark_eV": -1.9}}, "states_at_the_fermi_level_per_eV_per_atom": 0.52, "mean_states_per_eV_per_atom_in_ranges_from_the_fermi_level": {"−1.5 to 0 eV": 0.66, "−0.3 to 0 eV": 0.49, "0 to 0.3 eV": 0.77, "0 to 1.5 eV": 1.28}, "shares_at_the_fermi_level_percent": {"La 5d": 47, "Sr 4d": 21, "Ir 5d": 6, "La 4f": 4, "the rest": 22}, "states_at_the_fermi_level_per_eV_per_atom_of_its_element": {"Sr 4d": 0.54, "La 5d": 0.61, "La 4f": 0.058, "Ir 5d": 0.16}}, "structure": {"cell": {"a": 5.606, "c": 5.429}, "sites": [["Sr", "1a", 0, 0, 0], ["La", "2e", 0, 0.5, 0.5], ["Mg", "1c", 0.5, 0.5, 0], ["Ir", "1d", 0.5, 0.5, 0.5]], "relaxed_in": "r²SCAN", "starting_structure": "a calculated one from the Alexandria database"}, "ground_state": {"method": "r²SCAN", "program": "our DFT code", "energy_above_hull_meV_per_atom": 90, "magnetic_order": "none"}, "notes_on_the_results": {"notes": ["Within 1.5 eV of the Fermi level the density of states, per eV and atom and averaged over about 0.1 eV, is highest (1.85) at +1.35 eV. Within 1.5 eV of the Fermi level it is lowest (0.39) at the lower end of that range."]}, "run_times": {"this_property": ["Our DFT code, r²SCAN single point with density of states, 2 runs (5 atoms, 7×7×7 k-mesh, 12×12×12 k-mesh for the density of states): 37 to 67 s each on 4 vCPUs.", "Of these, the runs added for the analysis of the shells (methods run: r²SCAN) used 4.5 vCPU-minutes.", "Of these, the runs added for the analysis of the Fermi level (methods run: r²SCAN) used 2.5 vCPU-minutes.", "A calculation may also rest on runs that weren't added for it."]}}